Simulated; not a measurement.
{"film": "amorphous MgSiO₃", "guest": "Sn", "method": "Plane-wave PAW DFT in our DFT code, at Γ, in fixed periodic cells with one added atom of the guest. Many starts were proposed by a learned potential, and r²SCAN found every structure here, with a cutoff of 330 eV, coarse grids and a held total spin. Energies are single points at those structures, with a free spin and the program's search for lower electronic states, in r²SCAN, r²SCAN+rVV10 and PBEsol at 570 eV, and in HSE06 and DD-PBE0 at 510 eV. (The cutoffs are smooth, and the program's warnings quote their upper ends, 10% higher.) Another method may prefer another site, spin or path than r²SCAN's. DD-PBE0 is PBE0 with 1/ε∞ of exact exchange, here 0.4. A full shell with a wide gap was tested for a magnetic state only in r²SCAN. There is no spin–orbit coupling, and no thermal or zero-point term. A cell's highest filled and lowest empty Kohn–Sham levels are given where they lie at the guest, shifted for its images, which can put them outside the gap.", "cells": "The film is modelled by 5 periodic cells, with no surface, which were chosen from 8 for a low energy and a wide gap. They were quenched from the melt, with springs to keep hot anions from pairing: 5 by the learned potential NEP89, under 1 GPa, at a median of about 9 K/ps. The learned potential PET-MAD-S 1.6 then annealed each briefly and kept whichever of 210 or more local disturbances lowered it, and r²SCAN+rVV10 relaxed it to zero stress. This record uses 2 of them.", "check_against_measurements": "We found no measured energy of solution or charge level to check these against. Ten ions' bonds in silica, two silicate glasses and As₂Se₃ were a mean of 3.7% from those in X-ray absorption, and mostly too long, which missed our mark of 3%. The measured ions have compensating charges nearby, which these lack, and six are in a glass of another composition.", "known_errors": "Cells scatter by a median 0.14 eV, and in 10 trials another seed's first search moved the stablest energy by a mean of 0.15 eV (each about 6% of a typical one), and at worst by 0.65 eV. In cells four times as large, 9 energies at charge +1 moved by a mean of 0.02 eV (about 1%), 16 at +2 by 0.10 eV (2%), and 10 at higher charges by 0.25 eV (5%), and at worst by 0.53 eV. About a tenth of charged sites have a potential that is centred away from the guest, and can be further off. VASP's r²SCAN, at the same structures, differed from 21 energies of solution by a mean of 0.04 eV (1.5%). A search twice as hard found a site over 0.1 eV lower for 16 of 81 charges, and ended that much higher for 3. Real films have rarer and deeper sites, and other defects, than a few small cells do, and their density may differ.", "film_alone": {"atoms_in_a_cell": {"Mg": 22, "O": 66, "Si": 22}, "density_g_per_cm3": 2.81, "r²SCAN_permittivity_at_Γ_as_a_median_of_three_cells": {"static": 7.14, "optical": 2.53}, "gap_at_Γ_eV": {"r²SCAN": 4.49, "r²SCAN+rVV10": 4.39, "PBEsol": 3.8, "HSE06": 5.57, "DD-PBE0": 7.84}}, "definitions": "An energy of solution is that of moving one atom from its own crystal (white (β) Sn, relaxed in each semilocal method on a dense mesh), or from the vacuum, to the lowest site found in a cell. Any electrons go to or from the middle of that method's gap. A real contact sets another Fermi level, and each eV higher adds the charge × 1 eV, so a negative energy needn't mean that the metal dissolves. A charge is the whole cell's, and needn't be the guest's oxidation state. Its images are corrected by Kumagai and Oba's scheme. Charges from 0 to +4 were tried. A learned potential relaxed over 100 starts in a cell, in its voids and its bonds, and at each charge r²SCAN relaxed the lowest few and some others. In cell 1 r²SCAN also started from low sites found there for Au, Mn and Mo. In cell 2 r²SCAN also started from low sites found there for Zn, La and Mo. The guest replaces no atom, so a slow reaction with the film could end lower. A charge has values only if r²SCAN leaves no loose electron, hole or spin in the film in at least half of the cells, though the film's own bonds may take up or give a pair of electrons. A level under 0 or over the gap lies in a band. Two of the film's atoms count as bonded up to 0.33 Å over their covalent radii's sum, unless both are Si, Ge, B or P and they share two or more N, O or C neighbours. A bond is listed as broken or made only if their distance also changes by over 0.5 Å, and a metal's contacts with metals, Si or Ge aren't listed.", "stablest_charge_at_mid-gap": {"r²SCAN": "+2", "r²SCAN+rVV10": "+2", "PBEsol": "+2", "HSE06": "+2", "DD-PBE0": "+2"}, "its_mean_energy_of_solution_eV": {"from_its_crystal": {"r²SCAN": 0.18, "r²SCAN+rVV10": -0.08, "PBEsol": -0.02}, "from_the_free_atom": {"r²SCAN": -2.94, "r²SCAN+rVV10": -3.46, "PBEsol": -3.59, "HSE06": -3.22, "DD-PBE0": -3.63}}, "references'_moments_μB": {"the_free_atom": 2.0}, "mean_charge_levels_over_the_valence_edge_eV": {"r²SCAN": {"+4/+2": 0.38, "+2/0": 3.25}, "r²SCAN+rVV10": {"+4/+2": 0.37, "+2/0": 3.23}, "PBEsol": {"+4/+2": 0.07, "+2/0": 3.04}, "HSE06": {"+4/+2": 1.24, "+2/0": 4.12}, "DD-PBE0": {"+4/+2": 2.68, "+2/0": 5.44}}, "methods_agree_on": {"the_stablest_charge": true, "the_sign_from_its_crystal": false, "the_sign_from_the_free_atom": true}, "by_charge": {"0": {"mean_from_its_crystal_eV": {"r²SCAN": 2.2, "r²SCAN+rVV10": 1.99, "PBEsol": 2.25}, "mean_from_the_free_atom_eV": {"r²SCAN": -0.93, "r²SCAN+rVV10": -1.4, "PBEsol": -1.32, "HSE06": -0.56, "DD-PBE0": -0.58}, "r²SCAN_lowest_sites": {"cell 1": {"from_its_crystal_eV": 2.26, "film's_bonds_changed": {"broken": {"Mg–O": 5}, "made": {"Mg–O": 5}}, "neighbours_Å": "O 2.25, O 2.47, Mg 2.97, Mg 3.14, Mg 3.19", "guest's_Bader_charge_e": 0.06, "cell's_moment_μB": 0, "highest_filled_level": {"over_the_film's_valence_edge_eV": 2.87, "share_on_the_guest": 0.45}, "lowest_empty_level": {"over_the_film's_valence_edge_eV": 4.52, "share_on_the_guest": 0.41}, "atoms_within_3.6_Å_of_the_guest_xyz": "O -1.61 -0.31 -1.53; O 1.27 -1.94 0.86; O 2.33 1.04 0.78; Mg 2.84 0.18 -0.85; Mg -2.24 -0.35 2.18; Mg 0.57 -0.10 -3.14; Mg 0.63 -1.86 2.64; Si -2.27 1.06 -2.15; O -1.87 2.39 -1.30; O -1.38 -2.06 2.27; O 0.63 3.05 1.36; O 1.44 -0.11 3.17; Mg -0.86 3.38 0.06; O -0.88 -3.25 -1.13"}, "cell 2": {"from_its_crystal_eV": 2.13, "film's_bonds_changed": "none", "neighbours_Å": "O 2.40, Mg 3.05", "guest's_Bader_charge_e": 0.12, "cell's_moment_μB": 2.0, "guest's_Hirshfeld_moment_μB": 1.14, "highest_filled_level": {"over_the_film's_valence_edge_eV": 2.8, "share_on_the_guest": 0.52}, "lowest_empty_level": {"over_the_film's_valence_edge_eV": 3.88, "share_on_the_guest": 0.49}, "atoms_within_3.6_Å_of_the_guest_xyz": "O 1.66 -0.07 1.74; O -0.32 -1.67 2.22; O -0.04 -0.14 -2.85; Mg 1.13 -2.80 -0.47; Si 1.26 -1.48 2.37; O -1.68 1.42 2.30; Mg -2.21 -1.55 1.87; O 1.59 1.79 -2.31; O 1.52 -2.24 -2.24; Si 0.30 1.41 -3.24; O 0.53 3.01 1.88"}}}, "+1": {"mean_from_its_crystal_eV": {"r²SCAN": 1.41, "r²SCAN+rVV10": 1.17, "PBEsol": 1.39}, "mean_from_the_free_atom_eV": {"r²SCAN": -1.72, "r²SCAN+rVV10": -2.22, "PBEsol": -2.17, "HSE06": -1.65, "DD-PBE0": -1.87}, "r²SCAN_lowest_sites": {"cell 1": {"from_its_crystal_eV": 1.32, "charge_correction_in_that_eV": 0.23, "film's_bonds_changed": {"broken": {"Mg–O": 1}, "made": {"Mg–O": 3}}, "neighbours_Å": "O 2.15, O 2.28, Mg 3.16", "guest's_Bader_charge_e": 0.75, "cell's_moment_μB": 1.0, "guest's_Hirshfeld_moment_μB": 0.6, "highest_filled_level": {"over_the_film's_valence_edge_eV": 2.16, "share_on_the_guest": 0.56}, "lowest_empty_level": {"over_the_film's_valence_edge_eV": 3.66, "share_on_the_guest": 0.51}, "atoms_within_3.6_Å_of_the_guest_xyz": "O -0.62 0.15 -2.05; O 2.07 0.95 0.14; O 1.31 -0.17 2.69; O -1.34 -2.05 1.87; Mg 0.75 -2.06 2.28; O 0.61 3.04 0.96; Si -1.91 1.08 -2.50; Si 2.11 2.44 0.87; Mg -2.55 -0.54 2.11; O 1.25 -2.98 -1.12; O -1.90 2.47 -1.67; Mg -0.91 3.43 -0.28; Mg 3.46 -0.05 -0.87"}, "cell 2": {"from_its_crystal_eV": 1.49, "charge_correction_in_that_eV": 0.17, "film's_bonds_changed": {"broken": {"Mg–O": 6}, "made": {"Mg–O": 5}}, "neighbours_Å": "O 2.23, O 2.25, Mg 3.05", "guest's_Bader_charge_e": 0.77, "cell's_moment_μB": 1.0, "guest's_Hirshfeld_moment_μB": 0.57, "highest_filled_level": {"over_the_film's_valence_edge_eV": 2.35, "share_on_the_guest": 0.52}, "lowest_empty_level": {"over_the_film's_valence_edge_eV": 3.96, "share_on_the_guest": 0.45}, "atoms_within_3.6_Å_of_the_guest_xyz": "O 1.61 -0.23 1.53; O -0.54 -1.54 1.55; Si 1.01 -1.62 2.10; O 1.40 1.38 -2.31; Mg 0.51 -2.94 -0.62; O -0.17 -0.53 -3.04; O -1.82 1.17 2.28; O 0.41 2.65 1.83; O 0.21 3.25 -0.85; Si 0.14 1.03 -3.32; O 1.64 -2.88 1.19; Mg 2.09 1.48 2.49; Si -0.55 2.00 2.93; Si 1.53 2.83 -1.60; O 1.48 -2.43 -2.20"}}}, "+2": {"mean_from_its_crystal_eV": {"r²SCAN": 0.18, "r²SCAN+rVV10": -0.08, "PBEsol": -0.02}, "mean_from_the_free_atom_eV": {"r²SCAN": -2.94, "r²SCAN+rVV10": -3.46, "PBEsol": -3.59, "HSE06": -3.22, "DD-PBE0": -3.63}, "r²SCAN_lowest_sites": {"cell 1": {"from_its_crystal_eV": 0.76, "charge_correction_in_that_eV": 0.96, "film's_bonds_changed": {"broken": {"Mg–O": 1}, "made": {"Mg–O": 1}}, "neighbours_Å": "O 2.20, O 2.24, O 2.35", "guest's_Bader_charge_e": 1.46, "cell's_moment_μB": 0, "atoms_within_3.6_Å_of_the_guest_xyz": "O 1.99 0.90 -0.25; O 0.98 -2.00 0.16; O 1.08 -0.20 2.08; O -1.28 0.69 2.25; O -1.31 -0.20 -2.57; O 0.32 2.84 0.46; Mg 0.36 -2.12 1.99; O -1.65 -2.06 1.53; Si 1.89 2.43 0.45; Si 0.06 0.47 3.17; Mg -2.87 -0.59 1.89; Mg 3.09 0.28 1.70"}, "cell 2": {"from_its_crystal_eV": -0.39, "charge_correction_in_that_eV": 0.49, "film's_bonds_changed": {"broken": {"Mg–O": 22, "Si–O": 1}, "made": {"Mg–O": 21, "Si–O": 1}}, "neighbours_Å": "O 2.11, O 2.12, O 2.12", "guest's_Bader_charge_e": 1.43, "cell's_moment_μB": 0, "highest_filled_level": {"over_the_film's_valence_edge_eV": -0.18, "share_on_the_guest": 0.44}, "atoms_within_3.6_Å_of_the_guest_xyz": "O -0.63 0.81 1.84; O -0.88 1.56 -1.14; O -1.71 -1.17 -0.45; O -0.42 -0.68 -2.73; Si 0.74 0.71 2.74; O 1.32 -0.85 2.64; O 2.19 0.05 -2.24; Mg -2.63 0.11 -1.81; Si -1.92 -2.59 0.34; Si 0.05 2.69 -1.85; Si 0.91 0.20 -3.18; O 2.71 -1.98 0.57; Mg 2.71 -1.62 -1.34; O 1.87 1.80 2.37; O 1.46 3.10 -1.03"}}}, "+3": {"mean_from_its_crystal_eV": {"r²SCAN": 2.73, "r²SCAN+rVV10": 2.43, "PBEsol": 2.4}, "mean_from_the_free_atom_eV": {"r²SCAN": -0.39, "r²SCAN+rVV10": -0.96, "PBEsol": -1.16, "HSE06": -0.95, "DD-PBE0": -1.58}, "r²SCAN_lowest_sites": {"cell 1": {"from_its_crystal_eV": 3.32, "charge_correction_in_that_eV": 2.12, "film's_bonds_changed": {"broken": {"Mg–O": 2}, "made": {"Mg–O": 3}}, "neighbours_Å": "O 2.11, O 2.15, O 2.23, O 2.43, O 2.46", "guest's_Bader_charge_e": 1.94, "cell's_moment_μB": 1.0, "guest's_Hirshfeld_moment_μB": 0.39, "highest_filled_level": {"over_the_film's_valence_edge_eV": -0.68, "share_on_the_guest": 0.36}, "lowest_empty_level": {"over_the_film's_valence_edge_eV": 0.28, "share_on_the_guest": 0.37}, "atoms_within_3.6_Å_of_the_guest_xyz": "O 1.87 0.93 -0.30; O 0.96 -1.91 0.14; O -0.85 0.06 -2.06; O -1.12 0.64 2.05; O 1.23 -0.22 2.12; O 0.34 2.88 0.51; Mg 0.44 -2.11 2.03; O -1.58 -2.07 1.54; Si 1.89 2.43 0.47; Si 0.14 0.45 3.14; Mg -2.84 -0.64 1.90; Mg 3.32 -0.04 -1.31; Si -2.13 0.97 -2.70"}, "cell 2": {"from_its_crystal_eV": 2.14, "charge_correction_in_that_eV": 1.91, "film's_bonds_changed": {"broken": {"Mg–O": 18}, "made": {"Mg–O": 16}}, "neighbours_Å": "O 2.13, O 2.21, O 2.24, O 2.31, O 2.37", "guest's_Bader_charge_e": 2.02, "cell's_moment_μB": 1.0, "guest's_Hirshfeld_moment_μB": 0.41, "highest_filled_level": {"over_the_film's_valence_edge_eV": -0.21, "share_on_the_guest": 0.37}, "lowest_empty_level": {"over_the_film's_valence_edge_eV": 0.65, "share_on_the_guest": 0.38}, "atoms_within_3.6_Å_of_the_guest_xyz": "O -1.60 -1.40 0.05; O -1.27 1.74 0.51; O 1.15 -1.43 -1.27; O -0.84 0.16 -2.15; O 1.16 1.65 1.25; O 1.40 1.93 -1.58; O -0.56 -0.21 2.86; Si -0.05 2.71 1.12; O 2.41 -0.81 1.53; Mg -1.92 -1.67 -1.92; Mg 1.45 0.48 2.87; Mg 0.70 -0.99 -3.21; Si 2.06 -2.67 -0.72; Si -1.70 1.47 -2.63; O 3.36 0.46 -0.67; Si -2.40 -2.44 1.02"}}}, "+4": {"mean_from_its_crystal_eV": {"r²SCAN": 3.92, "r²SCAN+rVV10": 3.57, "PBEsol": 3.63}, "mean_from_the_free_atom_eV": {"r²SCAN": 0.79, "r²SCAN+rVV10": 0.18, "PBEsol": 0.06, "HSE06": -0.13, "DD-PBE0": -1.15}, "r²SCAN_lowest_sites": {"cell 1": {"from_its_crystal_eV": 4.18, "charge_correction_in_that_eV": 3.18, "film's_bonds_changed": {"broken": {"Mg–O": 11, "Si–O": 1}, "made": {"Mg–O": 7, "Si–O": 1}}, "neighbours_Å": "O 2.03, O 2.05, O 2.05, O 2.05, O 2.13, O 2.27", "guest's_Bader_charge_e": 2.58, "cell's_moment_μB": 0, "atoms_within_3.6_Å_of_the_guest_xyz": "O -1.03 1.49 -0.91; O 0.84 -0.49 -1.81; O -1.79 -0.92 -0.40; O 1.28 -1.31 0.93; O 1.34 1.42 0.83; O -0.48 0.40 2.18; Si 0.37 1.81 2.08; Mg -0.14 1.22 -2.65; O -0.63 -2.93 0.46; Mg -2.95 0.64 -0.77; Mg -0.28 -1.70 2.66; Si -1.92 -2.54 -0.42; Si 2.72 -0.91 1.68; Mg 3.14 1.55 -0.18; O -0.59 3.01 1.70; Si 1.67 -1.65 -2.64"}, "cell 2": {"from_its_crystal_eV": 3.66, "charge_correction_in_that_eV": 3.4, "film's_bonds_changed": {"broken": {"Mg–O": 20}, "made": {"Mg–O": 16}}, "neighbours_Å": "O 2.02, O 2.06, O 2.08, O 2.11, O 2.19, O 2.47", "guest's_Bader_charge_e": 2.62, "cell's_moment_μB": 0, "lowest_empty_level": {"over_the_film's_valence_edge_eV": 1.13, "share_on_the_guest": 0.34}, "atoms_within_3.6_Å_of_the_guest_xyz": "O -1.51 -1.33 -0.17; O 1.15 -1.19 -1.23; O -1.14 1.74 0.06; O 1.15 1.53 0.89; O -0.06 -0.54 2.12; O -0.74 0.23 -2.34; Si -0.01 2.70 0.80; O 2.57 -0.68 1.30; Mg 1.68 0.57 2.63; O 1.53 2.09 -1.87; Mg -1.80 -1.56 -2.17; Si 2.07 -2.52 -0.86; Si -2.37 -2.37 0.77; Mg 0.80 -0.85 -3.38; Si -1.06 -1.33 3.17"}}}}, "doubts": ["Some of these results are doubtful; see the notes after them."], "notes_on_the_results": {"doubts": ["At charge +1 in cell 2, the film ends 0.22 eV lower in r²SCAN once the guest is taken out again, and that gain isn't counted."]}, "run_times": ["the guest's starting places, by geometry alone, 2 runs: 7 to 9 s each on 4 vCPUs (AMD EPYC 9755).", "relaxations with a learned potential, and not DFT, 20 runs (111 atoms): 6 to 43 s each on one shared H100.", "relaxations at each charge, in r²SCAN at the searches' cutoff, in our DFT code, 2 runs (111 atoms): 143 to 163 s each on one H100.", "relaxations at each charge, in r²SCAN at the searches' cutoff, in our DFT code, 10 runs (111 atoms): 138 to 769 s each on 4 vCPUs (AMD EPYC 9755).", "single points in r²SCAN, then r²SCAN+rVV10, then PBEsol, with the search for lower states, in our DFT code, 12 runs (110 to 111 atoms): 44 to 706 s each on 8 vCPUs (AMD EPYC, AMD EPYC 9755).", "single points in HSE06, then DD-PBE0, with the search for lower states, in our DFT code, 2 runs (110 atoms): 12 s each on one H200.", "relaxations of the film with the guest taken out, in r²SCAN at the searches' cutoff, in our DFT code, 5 runs (110 atoms): 163 to 500 s each on 4 vCPUs (AMD EPYC 9755).", "single points in r²SCAN, with the search for lower states, in our DFT code, 5 runs (110 atoms): 101 to 210 s each on 8 vCPUs (AMD EPYC 9755).", "single points in HSE06, then DD-PBE0, with the search for lower states, in our DFT code, 10 runs (111 atoms): 14 to 43 s each on one H100.", "the free atom in r²SCAN, in our DFT code (1 atoms): 185 s on 8 vCPUs (AMD EPYC).", "the free atom in r²SCAN+rVV10, in our DFT code (1 atoms): 380 s on 8 vCPUs (AMD EPYC).", "the free atom in PBEsol, in our DFT code (1 atoms): 100 s on 8 vCPUs (AMD EPYC).", "the free atom in HSE06, in our DFT code (1 atoms): 107 s on 8 vCPUs (AMD EPYC).", "the free atom in DD-PBE0, in our DFT code (1 atoms): 98 s on 8 vCPUs (AMD EPYC 9755).", "the guest's own crystal, relaxed in r²SCAN, in our DFT code (4 atoms): 27 s on 8 vCPUs (AMD EPYC).", "the guest's own crystal, relaxed in r²SCAN+rVV10, in our DFT code (4 atoms): 42 s on 8 vCPUs (AMD EPYC).", "the guest's own crystal, relaxed in PBEsol, in our DFT code (4 atoms): 17 s on 8 vCPUs (AMD EPYC)."]}